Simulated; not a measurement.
{"formula": "InWO4", "space_group": "Cmmm", "property": "Raman spectrum", "method": {"name": "harmonic modes at Γ, from force constants by displacements in r²SCAN+U", "program": "The DFT code, with our own scripts for the modes and their symmetries", "known_error": "In our tests on 11 magnets with a gap, ten of them with a U, half of 62 measured Raman lines were met within 1.2%, and nine in ten within 3.8%."}, "notes": ["Only a few kinds of bond are examined in naming a mode's motion, so it may also stretch others.", "Scattering by magnons is left out.", "The values leave out spin–orbit coupling.", "The remaining notes are on the crystal's structure and ground state.", "The gap in r²SCAN+U may be too narrow, but a U on Mo or W can also open a gap in a crystal that is really a metal.", "The magnetic orders were compared without spin–orbit coupling, which is strong on W, and can change which is lowest.", "r²SCAN+U can choose the wrong magnetic order, or give one to a crystal that really has none.", "A U can give moments to a compound with one d electron that really has none, as it does the metal SrVO₃, and VO₂, whose ions really pair."], "caution": "The crystal's structure or ground state is in some doubt; see the notes after the results.", "structure": {"cell": {"a": 6.641, "b": 6.765, "c": 3.235}, "sites": [["In", "2a", 0, 0, 0], ["W", "2c", 0.5, 0, 0.5], ["O", "4h", 0.2141, 0, 0.5], ["O", "4i", 0, 0.318, 0]], "relaxed_in": "r²SCAN+U (U = 3 eV on W)", "starting_structure": "a calculated one, made by putting other elements into a structure from the Materials Project or the Crystallography Open Database and relaxing it with the learned potential PET-OMat"}, "values": {"lines_allowed_by_symmetry": 6, "strongest_line_cm-1": null, "strongest_line_percent_of_area": null, "strongest_line_efficiency_1e-9_per_cm_per_sr": null, "total_efficiency_1e-9_per_cm_per_sr": null, "lines": [{"frequency_cm-1": 132, "symmetry": "B1g", "kinetic_energy_and_motion": "O 100%"}, {"frequency_cm-1": 390, "symmetry": "B1g", "kinetic_energy_and_motion": "O 100%"}, {"frequency_cm-1": 423, "symmetry": "B2g", "kinetic_energy_and_motion": "O 100%"}, {"frequency_cm-1": 537, "symmetry": "B3g", "kinetic_energy_and_motion": "O 100%; stretches W–O"}, {"frequency_cm-1": 613, "symmetry": "Ag", "kinetic_energy_and_motion": "O 100%; stretches W–O"}, {"frequency_cm-1": 824, "symmetry": "Ag", "kinetic_energy_and_motion": "O 100%; stretches W–O"}], "optical_modes_by_where_symmetry_allows_them": {"Raman": "2Ag + 2B1g + B2g + B3g", "infrared": "3B1u + 3B2u + 3B3u"}}, "ground_state": {"method": "r²SCAN+U", "program": "dft", "energy_above_hull_meV_per_atom": 0, "magnetic_order": "ferromagnetic", "kind_of_order_is_decided_in_this_method": false}, "notes_on_the_results": {"notes": ["The lines' areas aren't calculated. The DFT code gives a magnet's only in a GGA, and in PBEsol without a U this one has no gap, or almost none.", "A separate calculation of its harmonic spectrum, by frozen waves, found no imaginary mode at its own wavevectors.", "The remaining notes are on the crystal's structure and ground state.", "The magnetic order is undecided, since the lowest states are too close to rank with confidence.", "The gap depends on the order: in r²SCAN+U and on the same k-points, another state, with opposed spins and no net moment, has a gap that is 0.12 eV wider.", "A U works against bonds between atoms of Mo or W, and favours moments in their place. In this crystal, atoms of Mo or W have moments, and their polyhedra share edges or faces. Not all such neighbours really bond. But if these do, their moments, their couplings and the gap may be false, and a form with shorter bonds may be more stable. An oxide may also seem much more stable than it is: of 36 with such moments, the U lowered the energy above the hull in 28, and by over 100 meV per atom in 11."]}, "run_times": {"this_property": ["r²SCAN+U finite-difference Γ-point phonons with their ground state (6 atoms, 192 k-points, spin-polarised): 54 s on 16 vCPUs (AMD EPYC).", "PBEsol single point (6 atoms, 128 k-points, spin-polarised): 9 s on 4 vCPUs (Intel Xeon).", "Together these used 15 vCPU-minutes."]}}